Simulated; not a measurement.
{"formula": "Ni3CrTe4", "space_group": "P-43m", "property": "relaxed structure and formation energy", "method": {"name": "r²SCAN", "program": "dft", "known_error": "On magnetic metals in our tests, it missed measured formation enthalpies by 0.08 eV per atom and volumes by 2% on average. Its competing phases and elements may have used any of our builds. Put on one zero, their energies agreed within 0.13 meV per atom in nine of ten, but about one magnetic run in fifty ended in another state."}, "notes": ["A learned potential took the relaxation's first steps, and DFT finished it. No distortion of lower symmetry was looked for, except any that an order of spins or orbitals brings, so the crystal may be unstable against one.", "The values with spin–orbit coupling rest on a further run, with no atom moved and the spins started along c. All the others leave it out.", "The hull is built from a list of measured and predicted phases of these elements, in the same method. Most of those were relaxed by a learned potential and then loosely by DFT, which in a few left the potential's cell as it was.", "In our tests the cohesive energies of 22 transition metals missed by 0.4 eV per atom on average, and a compound carries its elements' errors in proportion.", "The states at the Fermi level are averaged over about 0.1 eV.", "Our list of phases has no other structure of this formula, so none was compared.", "r²SCAN can give a metal moments that are too large, or that the real one lacks, and can choose the wrong order."], "caution": "Some of these results are doubtful; see the notes after them.", "values": {"formation_energy_eV_per_atom": -0.168, "energy_above_hull_meV_per_atom": 100, "cohesive_energy_eV_per_atom": 3.48, "band_gap_eV": 0.0, "states_at_fermi_level_per_eV_per_atom": 0.66, "unenhanced_sommerfeld_coefficient_mJ_per_K2_per_mol_of_atoms": 1.56, "density_g_per_cm3": 6.74, "volume_Å3_per_atom": 22.73, "magnetic_order": "antiferromagnetic", "kind_of_order_is_decided_in_this_method": true, "net_moment_μB_per_formula_unit": 0.0, "formation_energy_with_spin_orbit_eV_per_atom": -0.16, "band_gap_with_spin_orbit_eV": 0.0, "states_at_fermi_level_with_spin_orbit_per_eV_per_atom": 0.67, "dimensions_of_bonding": 3, "is_polar": false, "nearest_neighbours_Å": {"Ni–Te": 2.5, "Cr–Te": 2.58}, "neighbours": {"Ni": "4 Te at 2.50 Å and 2 Cr at 2.83 Å [NiTe₄ tetrahedron, angles 107 to 115°]", "Cr": "4 Te at 2.58 Å and 6 Ni at 2.83 Å [CrTe₄ tetrahedron]", "Te": "3 Ni at 2.50 Å and 1 Cr at 2.58 Å"}, "lowest_mixture_of_other_formulas": [{"formula": "Ni3Te2", "space_group": "R32", "share_of_atoms": 0.469, "formation_energy_eV_per_atom": -0.162, "structure_is_by_analogy": true}, {"formula": "Cr2Te3", "space_group": "P-31c", "share_of_atoms": 0.312, "formation_energy_eV_per_atom": -0.459, "structure_is_from": "the Materials Project"}, {"formula": "Ni3Te4", "space_group": "Fd-3m", "share_of_atoms": 0.219, "formation_energy_eV_per_atom": -0.221, "structure_is_by_analogy": true}], "energy_above_that_mixture_meV_per_atom": 100}, "structure": {"cell": {"a": 5.666}, "sites": [["Ni", "3c", 0, 0.5, 0.5], ["Cr", "1b", 0.5, 0.5, 0.5], ["Te", "4e", 0.2369, 0.2369, 0.2369]], "relaxed_in": "r²SCAN", "before_relaxation": {"source": "a calculated one, made by putting other elements into a structure from the Materials Project or the Crystallography Open Database and relaxing it with the learned potential PET-OMat", "space_group": "P-43m", "cell": {"a": 5.694}, "sites": [["Ni", "3c", 0, 0.5, 0.5], ["Cr", "1b", 0.5, 0.5, 0.5], ["Te", "4e", 0.2436, 0.2436, 0.2436]]}}, "notes_on_the_results": {"notes": ["Through its 4 Te, Ni shares edges with 2 Cr, and corners with 8 Ni (Ni–Te–Ni 107°). Through its 4 Te, Cr shares edges with 6 Ni.", "The formation energy is relative to ferromagnetic fcc Ni, antiferromagnetic bcc Cr and trigonal Te.", "The Ni₃Te₂ in the mixture lies 14 meV per atom below a measured form, which is in space group P2_1/m (COD 1533591).", "In its magnetic order, a distortion strains the crystal by up to 1.2%, which is averaged out in the structure that is given."]}, "run_times": {"relaxation_and_ground_state": ["The learned potential PET-OMat, first guess at the structure, which DFT may not use (8 atoms): 7 s on 4 vCPUs (AMD EPYC).", "r²SCAN single point, 20 runs: from 8 s (8 atoms, 256 k-points, light settings) to 41 s (16 atoms, 75 k-points, spin-polarised, light settings) on 4 vCPUs (AMD EPYC), summing to 6.1 min.", "r²SCAN single point, 5 runs (16 atoms, spin-polarised): from 13 s (128 k-points, light settings) to 32 s (216 k-points) on 16 vCPUs (AMD EPYC), summing to 99 s.", "r²SCAN relaxation, 3 runs (spin-polarised): from 12 s (8 atoms, 256 k-points, 5 steps) to 30 s (16 atoms, 100 k-points, 4 steps) on 16 vCPUs (AMD EPYC), summing to 56 s.", "r²SCAN relaxation (8 atoms, 256 k-points, 6 steps): 18 s on 4 vCPUs (AMD EPYC).", "r²SCAN single point with band energies (16 atoms, 216 k-points, bands at 72 k-points, spin-polarised): 47 s on 16 vCPUs (AMD EPYC).", "r²SCAN single point with density of states (16 atoms, 75 k-points, 600-point k-mesh for the density of states, spin-polarised): 34 s on 16 vCPUs (AMD EPYC).", "r²SCAN+SOC single point with density of states (16 atoms, 75 k-points, 600-point k-mesh for the density of states): 79 s on 16 vCPUs (AMD EPYC).", "Together these used 1.8 vCPU-hours."]}}